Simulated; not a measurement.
{"formula": "Cd3BeS4", "space_group": "P-43m", "property": "point defect", "of": {"defect": "interstitial H"}, "method": {"name": "HSE06 supercell at one k-point, with the atoms held where r²SCAN left them after a search in PBEsol, and corrected for its size", "program": "VASP 6.6.1, with our DFT code for the band gap and the permittivities, and pydefect 0.10.1 for the correction", "known_error": "Hydrogen's levels were 0.09 eV from measured ones on average in eight semiconductors."}, "notes": ["Charges from +1 to −1 were calculated, in a supercell of 48 atoms whose images lie 9.7 Å apart. There, at one mean-value k-point, away from Γ, VASP relaxed ten defect structures with PBEsol, and then, with r²SCAN, the best at each charge that the defect held. A relaxation stops, often at its first step in the second functional, once it is predicted to gain under 4 meV more in the first or 8 meV in the second, and that gain is counted. One that runs out of steps may have up to 50 meV left. The size correction (after Kumagai and Oba) uses a static permittivity of 9.0.", "Only its likeliest places were calculated, so a lower one may have been missed. Only the nearest neighbours are listed, so longer bonds may be left out.", "The remaining notes are on the crystal's structure and ground state.", "The gap in r²SCAN is typically 20 to 30% too narrow, by our tests."], "caution": "Some of these results are doubtful; see the notes after them.", "structure": {"cell": {"a": 5.616}, "sites": [["Cd", "3c", 0, 0.5, 0.5], ["Be", "1a", 0, 0, 0], ["S", "4e", 0.2216, 0.2216, 0.2216]], "relaxed_in": "r²SCAN", "starting_structure": "a calculated one from the Alexandria database"}, "values": {"host_band_gap_eV": 2.76, "stable_charges": [1, -1], "transition_levels": [{"charges": "+1/-1", "above_valence_band_eV": 2.21, "below_conduction_band_eV": 0.55}]}, "ground_state": {"method": "r²SCAN", "program": "our DFT code", "energy_above_hull_meV_per_atom": 51, "magnetic_order": "none"}, "notes_on_the_results": {"notes": ["VASP then ran HSE06 on four of the defect's structures and on the perfect cell, with the atoms held. Those are the states that were stable in r²SCAN or might become so, and the hybrid hasn't tested any other charge. The valence-band top is the perfect cell's highest level, moved by r²SCAN's step from its k-point to the true top, and the gap of 2.8 eV is HSE06's by our DFT code.", "As the Fermi level rises through the gap, the defect's charge goes from +1 to −1. (+1/−1) lies 2.21 eV above the valence-band top and 0.55 eV below the conduction-band bottom. It takes more than one electron at once (negative U), and there the charge 0 lies 0.51 eV higher by a hydrogen-like estimate.", "Counting from the valence-band top, the study from r²SCAN's energies, in the same gap, has (+1/−1) at 2.12 eV.", "At a charge of +1, it has 1 S at 1.32 Å, and one S atom has moved 0.8 Å away from it. At a charge of −1, it has 3 Cd at 2.05 Å.", "HSE06 often makes so wide a gap too narrow, by a few tenths of an eV or, in the widest, by over 2 eV, so levels may lie further from one edge or both than is given, and one just inside the true gap may be missed."]}, "run_times": {"this_property": ["Our DFT code, r²SCAN single point (8 atoms, 54 k-points): 6 s on 4 vCPUs (AMD EPYC).", "Our DFT code, HSE06 single point with band energies (8 atoms, 54 k-points, bands at 2 k-points): 23 s on 16 vCPUs (AMD EPYC).", "Our DFT code, r²SCAN single point with band energies (8 atoms, 5×5×5 k-mesh, bands at 4 k-points): 6 s on 4 vCPUs (AMD EPYC).", "Our DFT code, r²SCAN DFPT Γ-point phonons, permittivity and Born charges with their ground state (8 atoms, 5×5×5 k-mesh, further k-points of its own for the field's response): 24 s on 16 vCPUs (AMD EPYC).", "pydefect, finite-size charge corrections, 15 runs: 2 to 4 s each on 4 vCPUs (AMD EPYC), summing to 33 s.", "Its runs, timed or not, include those on the perfect crystal, and the semilocal search for the defect's structures."]}}